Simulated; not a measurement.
{"formula": "BiI2Br", "space_group": "C2/m", "property": "phonon spectrum", "method": {"name": "harmonic phonons by finite displacements in r²SCAN+rVV10", "program": "The DFT code for the forces and phonopy 4.13 for the dynamical matrices, with our own scripts for the force constants, their interpolation and the sums", "known_error": "In our tests of r²SCAN on insulators without moments, the highest optical frequency at Γ, without any longitudinal shift, was typically 1.3% from the measured one (91 crystals) and the entropy at 298 K 1.2% (62), with nine in ten within about 6 and 4%, but one soft polar mode was 30% too low. Those tests had phonopy's usual interpolation, and not this one, which hasn't been tested against measurement. It's least sure for the softest sound waves, which it can make too stiff or too soft, and so for the displacements, above all in layers, chains or molecules."}, "notes": ["The force constants are from frozen waves at 6 distinct wavevectors, on a superlattice that is at least 14 Å across. One further wave was calculated apart, and the interpolation doesn't use it.", "The LO–TO splitting is from Born charges and ε∞ found by perturbation theory with r²SCAN.", "The optical frequencies at Γ are without the shift of the longitudinal modes.", "The sums over the modes are given whether or not the crystal survives to each temperature, and leave out anharmonicity and thermal expansion.", "An instability between the calculated wavevectors could be missed, as could a weak one to a uniform strain.", "The Debye temperature is that of a Debye spectrum with the same mean frequency, and can lie far from the usual one, which rests on the sound waves.", "Wavevectors q are in the reciprocal axes of the conventional cell. After ≡ comes the shortest equivalent one.", "The vibrations are calculated without spin–orbit coupling, which can shift them with such heavy atoms.", "The remaining notes are on the crystal's structure and ground state.", "Without spin–orbit coupling, the gap in r²SCAN+rVV10 of a compound of Pb, Bi or Po can be far wider than the real one, as it is in PbTe and Bi₂Te₃.", "With spin–orbit coupling a gap in r²SCAN+rVV10 is usually too narrow, so it needn't be nearer the real one than the gap without."], "values": {"has_imaginary_modes": false, "highest_frequency_cm-1": 165, "optical_frequencies_at_gamma_cm-1": [33, 37, 37, 45, 51, 57, 57, 57, 63, 67, 85, 88, 101, 107, 110, 120, 122, 122, 124, 136, 151], "highest_longitudinal_frequency_at_gamma_cm-1": 165, "frequencies_at_zone_boundary_cm-1": {"q = (1, 0, 0) ≡ (0, 1, 0)": [10, 21, 32, 38, 38, 39, 43, 47, 49, 51, 61, 61, 65, 88, 98, 102, 108, 116, 118, 124, 126, 136, 149, 150], "q = (0, 0, 1/2)": [15, 15, 28, 32, 38, 40, 41, 50, 54, 57, 58, 62, 68, 87, 89, 97, 109, 111, 118, 121, 121, 123, 138, 164], "q = (1/2, 1/2, 0)": [19, 24, 29, 38, 38, 43, 43, 46, 46, 53, 57, 59, 70, 89, 98, 107, 111, 111, 119, 124, 124, 131, 141, 151], "q = (1, 0, 1/2) ≡ (0, 1, 1/2)": [20, 27, 31, 35, 42, 43, 43, 44, 48, 50, 57, 58, 69, 89, 93, 106, 107, 109, 121, 126, 127, 134, 142, 143], "q = (1/2, 1/2, 1/2)": [22, 27, 27, 31, 39, 41, 43, 45, 48, 52, 59, 61, 72, 88, 98, 103, 108, 111, 113, 125, 127, 140, 143, 146]}, "dispersion_cm-1": {"(ζ, 0, 0)": {"ζ = 0": [0, 0, 0, 33, 37, 37, 45, 51, 57, 57, 57, 63, 67, 88, 101, 107, 110, 112, 122, 122, 124, 132, 136, 159], "ζ = 1/4*": [14, 15, 23, 35, 38, 39, 45, 48, 53, 53, 59, 61, 71, 89, 98, 108, 110, 112, 117, 122, 127, 129, 141, 156], "ζ = 1/2*": [22, 24, 32, 36, 39, 41, 43, 45, 51, 51, 59, 59, 77, 92, 93, 107, 109, 112, 115, 121, 126, 130, 142, 151], "ζ = 3/4*": [22, 27, 30, 33, 40, 41, 42, 45, 52, 52, 59, 61, 80, 88, 92, 105, 105, 116, 117, 122, 125, 134, 144, 152], "ζ = 1": [10, 21, 32, 38, 38, 39, 43, 47, 49, 51, 61, 61, 65, 88, 98, 102, 108, 116, 118, 124, 126, 136, 149, 150]}, "(0, ζ, 0)": {"ζ = 0": [0, 0, 0, 33, 37, 37, 45, 52, 57, 57, 57, 63, 67, 85, 101, 102, 110, 120, 122, 122, 123, 136, 151, 153], "ζ = 1/4*": [7, 8, 15, 33, 35, 39, 45, 51, 55, 57, 59, 61, 69, 84, 100, 102, 109, 117, 120, 124, 125, 137, 150, 152], "ζ = 1/2*": [13, 14, 29, 33, 35, 39, 44, 48, 53, 57, 58, 60, 71, 85, 99, 102, 107, 116, 118, 125, 128, 138, 148, 151], "ζ = 3/4*": [12, 19, 33, 37, 38, 39, 43, 45, 50, 54, 60, 61, 68, 87, 99, 102, 107, 116, 117, 126, 126, 137, 148, 150], "ζ = 1": [10, 21, 32, 38, 38, 39, 43, 47, 49, 51, 61, 61, 65, 88, 98, 102, 108, 116, 118, 124, 126, 136, 149, 150]}, "(0, 0, ζ)": {"ζ = 0": [0, 0, 0, 33, 37, 37, 45, 51, 57, 57, 57, 63, 67, 85, 88, 101, 107, 110, 120, 122, 122, 124, 136, 164], "ζ = 1/8*": [7, 8, 11, 33, 37, 37, 45, 51, 55, 57, 58, 63, 68, 85, 88, 100, 107, 110, 120, 121, 122, 125, 137, 164], "ζ = 1/4*": [12, 13, 21, 34, 37, 37, 44, 50, 54, 57, 59, 63, 68, 87, 87, 99, 108, 110, 120, 120, 121, 125, 137, 164], "ζ = 3/8*": [14, 15, 26, 32, 38, 38, 43, 50, 54, 57, 58, 62, 68, 87, 88, 98, 109, 111, 119, 120, 121, 124, 138, 164], "ζ = 1/2": [15, 15, 28, 32, 38, 40, 41, 50, 54, 57, 58, 62, 68, 87, 89, 97, 109, 111, 118, 121, 121, 123, 138, 164]}}, "density_of_states": {"bin_width_cm-1": 10, "percent_of_modes": [0, 3, 8, 12, 12, 12, 3, 3, 4, 5, 8, 8, 9, 4, 6, 2, 0]}, "mean_frequency_cm-1": 78, "mean_frequency_by_element_cm-1": {"Bi": 77, "I": 73, "Br": 89}, "debye_temperature_of_the_mean_frequency_K": 149, "widest_gap_cm-1": 0, "zero_point_energy_meV_per_atom": 14.5, "vibrational_free_energy_meV_per_atom": {"50 K": 11, "100 K": 0, "200 K": -38, "298 K": -87, "600 K": -285, "1000 K": -608}, "vibrational_entropy_J_per_K_mol_atoms": {"50 K": 14.1, "100 K": 27.7, "200 K": 43.9, "298 K": 53.6, "600 K": 70.9, "1000 K": 83.6}, "isochoric_heat_capacity_J_per_K_mol_atoms": {"50 K": 16.5, "100 K": 22.0, "200 K": 24.1, "298 K": 24.6, "600 K": 24.9, "1000 K": 24.9}, "isochoric_specific_heat_at_298_K_J_per_g_K": 0.181, "mean_on_site_force_constant_N_per_m": {"Bi": 97, "I": 50, "Br": 45}, "rms_displacement_along_one_axis_at_298_K_Å": {"Bi": 0.149, "I": 0.172, "Br": 0.176}, "rms_displacement_along_one_axis_at_0_K_Å": {"Bi": 0.041, "I": 0.05, "Br": 0.057}, "rms_displacement_by_axis_at_298_K_Å": {"Bi": {"a": 0.147, "b": 0.142, "c": 0.155}, "I": {"a": 0.167, "b": 0.183, "c": 0.152}, "Br": {"a": 0.199, "b": 0.155, "c": 0.195}}}, "structure": {"cell": {"a": 7.486, "b": 12.692, "c": 7.314, "beta": 109.47}, "sites": [["Bi", "4g", 0, 0.1646, 0], ["I", "8j", 0.2513, 0.1653, 0.7403], ["Br", "4i", 0.2279, 0, 0.2448]], "relaxed_in": "r²SCAN+rVV10", "starting_structure": "a guess, made by putting other elements into another crystal's structure, and relaxing or resizing it with learned potentials"}, "ground_state": {"method": "r²SCAN+rVV10", "program": "dft", "energy_above_hull_meV_per_atom": 8, "magnetic_order": "none"}, "notes_on_the_results": {"notes": ["For the interpolation, each force constant, apart from the dipoles' part, which is summed by Ewald's method, is shared among its pair's periodic images, with weights that fall as the seventh power of their distance, and the shares are then adjusted to meet Born and Huang's conditions of rotational invariance and zero stress. That leaves the modes at the superlattice's own wavevectors as they were calculated.", "Calculated apart, the lowest mode is 11 cm⁻¹ at q = (0, 1/3, 1/6), where the interpolation gives 14.", "The zone's boundary is listed only where a wave doubles the cell. The softest mode there has 72% of its kinetic energy on I and 24% on Bi. I moves furthest.", "The spectrum has no gap wider than 6 cm⁻¹.", "The dispersion's lines are in the reciprocal axes of the conventional cell, and run from Γ up to the wave that doubles the primitive cell. A point with * is interpolated, which is least sure for the lowest branches, and can make a real mode imaginary, or an imaginary one real. At ζ = 0 the longitudinal modes have their shift for that direction."]}, "run_times": {"this_property": ["r²SCAN+rVV10 single point, 16 runs (8 atoms): from 31 s to 53 s (both of those: 4×4×4 k-mesh) on 4 vCPUs (Intel Xeon), summing to 13 min.", "r²SCAN+rVV10 single point, 57 runs: from 8 s (16 atoms, 32 k-points) to 1.8 min (48 atoms, 12 k-points) on 16 vCPUs, summing to 30 min.", "r²SCAN DFPT permittivity and Born charges with their ground state (8 atoms, 60 k-points, further k-points of its own for the field's response): 33 s on 16 vCPUs (Intel Xeon).", "phonopy, phonon spectrum and thermal properties from given force constants (8 atoms): 2 s on 4 vCPUs (AMD EPYC).", "phonopy, phonon spectrum and thermal properties from given force constants (8 atoms): 6 s on 1 vCPU (Intel Xeon).", "phonopy, phonon density of states from given force constants (8 atoms): 2 s on 1 vCPU (Intel Xeon).", "phonopy, phonon dispersion from given force constants (8 atoms): 1 s on 1 vCPU (Intel Xeon).", "Together these used 9.0 vCPU-hours."]}}